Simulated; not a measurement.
{"formula": "CdZn4Se5", "space_group": "I-4m2", "property": "point defect", "of": {"defect": "Cd on Zn's site", "site": ["Zn", "4e", 0, 0, 0.3944]}, "method": {"name": "DD-RSH-CAM supercell at one k-point, with the atoms held where r²SCAN left them after a search in PBEsol, and corrected for its size", "program": "VASP 6.6.1, with our DFT code for the band gap and the permittivities, and pydefect 0.10.1 for the correction", "known_error": "This sort of defect wasn't checked systematically, but donors' levels deeper than 0.1 eV were 0.4 eV from measured ones on average, and anion vacancies' 0.2 eV."}, "notes": ["An electron that might trap itself beside it wasn't sought. Only the nearest neighbours are listed, so longer bonds may be left out.", "The remaining notes are on the crystal's structure and ground state.", "The gap in r²SCAN is typically 20 to 30% too narrow, by our tests."], "caution": "The crystal's structure or ground state is in some doubt; see the notes after the results.", "values": {"host_band_gap_eV": 2.7, "stable_charges": [0], "transition_levels": []}, "structure": {"cell": {"a": 4.057, "c": 28.986}, "sites": [["Cd", "2a", 0, 0, 0], ["Zn", "4e", 0, 0, 0.2019], ["Zn", "4e", 0, 0, 0.3944], ["Se", "2c", 0, 0.5, 0.25], ["Se", "4f", 0, 0.5, 0.0578], ["Se", "4f", 0, 0.5, 0.6537]], "relaxed_in": "r²SCAN", "starting_structure": "a calculated one from the Materials Project"}, "ground_state": {"method": "r²SCAN", "program": "our DFT code", "energy_above_hull_meV_per_atom": 9, "magnetic_order": "none"}, "notes_on_the_results": {"notes": ["Charges from +2 to −2 were calculated, in a supercell of 90 atoms whose images lie 12.2 Å apart. There, at one mean-value k-point, away from Γ, VASP relaxed 16 defect structures with PBEsol, and then, with r²SCAN, the best at each charge that the defect held. A relaxation stops, often at its first step in the second functional, once it is predicted to gain under 4 meV more in the first or 8 meV in the second, and that gain is counted. One that runs out of steps may have up to 50 meV left. The size correction (after Kumagai and Oba) uses a static permittivity of 9.6 to 9.8 by axis. Of two sites it is on the one that is lowest at a charge of 0, by 0.01 eV in PBEsol. Its other charges were started only there, and on another site its levels may differ.", "VASP then ran DD-RSH-CAM on two of the defect's structures and on the perfect cell, with the atoms held. Those are the states that were stable in r²SCAN or might become so, and the hybrid hasn't tested any other charge. The valence-band top is the perfect cell's highest level, moved by r²SCAN's step from its k-point to the true top, and the gap of 2.7 eV is DD-RSH-CAM's by our DFT code. DD-RSH-CAM's share of exact exchange falls from 100% at short range to 16% at long range, which is the inverse of the crystal's electronic permittivity, and is half way between at 0.4 Å.", "The defect is neutral at every Fermi level, with no level found in the gap. No positive state was found to be stable in the gap (though the crossing (+2/0) lies only 0.29 eV inside the valence band). No negative state was found to be stable in the gap.", "Counting from the valence-band top, the study from r²SCAN's energies, in HSE06's gap of 2.1 eV, has no level in the gap.", "At a charge of 0, it has 4 Se at 2.61 Å, where Zn had 4 Se at 2.46 Å.", "The remaining notes are on the crystal's structure and ground state.", "Learned potentials relaxed some other structures of this formula and put them higher, and DFT didn't calculate them, so one may still be lower."]}, "run_times": {"this_property": ["Our DFT code, r²SCAN DFPT permittivity and Born charges with their ground state (10 atoms, 81 k-points, 200-point k-mesh for the density and further k-points of its own for the field's response): 48 s on 16 vCPUs (AMD EPYC).", "Our DFT code, RPA@r²SCAN dielectric matrix at one q-point with its ground state (10 atoms, 9 k-points, 995 empty bands, 150 eV screening cutoff): 52 s on 16 vCPUs (AMD EPYC).", "Our DFT code, DD-RSH-CAM single point (10 atoms, 49 k-points): 58 s on 16 vCPUs (AMD EPYC).", "Our DFT code, DD-RSH-CAM's screened stand-in single point with band energies (10 atoms, 49 k-points, bands at 1 k-point): 95 s on 16 vCPUs (AMD EPYC).", "Our DFT code, r²SCAN single point (10 atoms, 49 k-points): 10 s on 4 vCPUs (AMD EPYC).", "Our DFT code, HSE06 single point with band energies (10 atoms, 49 k-points, bands at 1 k-point): 58 s on 16 vCPUs (AMD EPYC).", "Our DFT code, r²SCAN single point with band energies (10 atoms, 81 k-points, bands at 4 k-points): 14 s on 4 vCPUs (AMD EPYC).", "Our DFT code, r²SCAN DFPT Γ-point phonons, permittivity and Born charges with their ground state (10 atoms, 81 k-points, 200-point k-mesh for the density and further k-points of its own for the field's response): 99 s on 16 vCPUs (AMD EPYC).", "pydefect, finite-size charge corrections, 15 runs: 2 to 3 s each on 4 vCPUs, summing to 34 s.", "Its runs, timed or not, include those on the perfect crystal, and the semilocal search for the defect's structures."]}}